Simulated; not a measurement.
{"formula": "La8Ir4Pd", "space_group": "C2/m", "property": "orbital make-up of the electronic states", "method": {"name": "r²SCAN, with Löwdin's projections of the states", "program": "our DFT code", "known_error": "In our tests on 61 crystals, our DFT code and VASP agreed within 0.05 eV on a centre and 1 point on a share nine times in ten, but another choice of orbitals often changes a share by 10 to 60% of itself, and typically moves a centre by 0.1 eV, or by 0.3 for an early metal's d and 0.7 for a metal's p."}, "notes": ["Our DFT code projects the states on free atoms' orbitals, made orthogonal by Löwdin's method, and our own script averages over energy, so counts and shares are approximate.", "The values leave out spin–orbit coupling."], "caution": "Some of these results are doubtful; see the notes after them.", "values": {"filled_shells": null, "shares_at_the_fermi_level_percent": null}, "structure": {"cell": {"a": 17.999, "b": 4.269, "c": 13.124, "beta": 125.79}, "sites": [["La", "4i", 0.0617, 0, 0.6794], ["La", "4i", 0.1795, 0, 0.0375], ["La", "4i", 0.3025, 0, 0.4353], ["La", "4i", 0.4484, 0, 0.802], ["Ir", "4i", 0.1232, 0, 0.3899], ["Ir", "4i", 0.3704, 0, 0.1444], ["Pd", "2a", 0, 0, 0]], "relaxed_in": "r²SCAN", "starting_structure": "a calculated one from the Alexandria database"}, "ground_state": {"method": "r²SCAN", "program": "our DFT code", "energy_above_hull_meV_per_atom": 13, "magnetic_order": "ferromagnetic", "kind_of_order_is_decided_in_this_method": false}, "notes_on_the_results": {"notes": ["A run for this analysis departs from the ground state's: a moment differs by 0.77 μB. So one of the two isn't converged, or they are in different states. For that reason its figures, which follow, don't count as the crystal's values. Filled states per atom, of the shells that this analysis covers, with their centre, and in brackets their mean energies around the 10% and the 90% mark: La 5d, 2.1 electrons at −2.22 eV (−3.59 to −0.29); La 4f, 0.2 electrons at −2.33 eV (−3.26 to −0.39); Ir 5d, 8.0 electrons at −2.70 eV (−3.36 to −2.20); Pd 4d, 9.3 electrons at −3.36 eV (−3.80 to −2.72). Energies are from the Fermi level, and states are counted down to −12 eV, or −17 for La 5d. A shell may have gaps between its marks, and a little weight in a distant band can pull either one far out. The d shell of La is wide enough to take in part of its neighbours' states, so its count can be too high. The f shell of La is empty in the free atom, so what is counted in it is mixed in from other states, and depends much on the projection.", "A run for this analysis departs from the ground state's: a moment differs by 0.77 μB. So one of the two isn't converged, or they are in different states. For that reason its figures, which follow, don't count as the crystal's values. States at the Fermi level, per eV and per atom of each element: La 5d 0.835, La 4f 0.073, Ir 5d 0.112 and Pd 4d 0.072. So the states there are 66% La 5d, 6% La 4f, 4% Ir 5d, 1% Pd 4d and 23% in other orbitals. The d shell of La is wide enough to take in part of its neighbours' states, so its share can be too high. The f shell of La is empty in the free atom, so its share depends much on the projection. All the states, of both spins, per eV and atom: 0.779 at the Fermi level. Below it they average 0.675 over 0.3 eV and 0.499 over 1.5 eV, and above it 0.821 and 1.161. Within 1.5 eV of the Fermi level, and averaged over about 0.1 eV, that density is highest (1.63) at +1.15 eV. It is lowest (0.33) at the lower end of that range.", "The remaining notes are on the crystal's structure and ground state.", "The magnetic order is undecided, since the lowest states are too close to rank with confidence. DFT often gives a metal weak moments that the real one lacks, so this one's may not be real."]}, "run_times": {"this_property": ["Our DFT code, r²SCAN single point with density of states (13 atoms, 9×9×9 k-mesh, 16×16×16 k-mesh for the density of states, spin-polarised): 36 min on 16 vCPUs (Intel Xeon).", "Our DFT code, r²SCAN single point with density of states (13 atoms, 13×13×13 k-mesh, 16×16×16 k-mesh for the density of states, spin-polarised): 15 min on 32 vCPUs (AMD EPYC).", "Together these used 18 vCPU-hours."]}}